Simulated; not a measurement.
{"formula": "Fe5IrSi2", "space_group": "P-4m2", "property": "magnetic ground state among collinear orders", "method": {"name": "r²SCAN", "program": "dft", "known_error": "On metals of V to Ni other than oxides and halides in our tests, it told rightly whether a magnet has a net moment or is an antiferromagnet in 82 of 96, made strong magnets' net moments 14% too large on average, and gave moments to 13 of 22 that have no magnetic order. Its competing phases and elements may have used any of our builds. Put on one zero, their energies agreed within 0.13 meV per atom in nine of ten, but about one magnetic run in fifty ended in another state."}, "notes": ["The moments are spins alone, and a site's is that within a sphere whose radius is about 0.4 of its atom's shortest bond.", "A label such as Fe1 counts that element's sites, in the structure's order.", "The values with spin–orbit coupling rest on a further run, with no atom moved and the spins started along c. All the others leave it out.", "Moments that are too large can reverse the polarisation's sign, as they do in iron.", "r²SCAN puts the magnetic metals Cr, Fe and Co too low in energy beside many of their compounds, so one that has been made can seem unstable, most of all where that element is among its competing phases.", "In our tests r²SCAN made most magnetic metals' net moments too large, a few by over half. A weak moment can be several times too large, and even a large one may not be real."], "caution": "Some of these results are doubtful; see the notes after them.", "values": {"magnetic_order": "ferromagnetic", "kind_of_order_is_decided_in_this_method": true, "net_moment_μB_per_formula_unit": 11.64, "magnetisation_T": 1.46, "site_moments_μB": {"Fe1": 2.02, "Fe2": 2.22, "Fe3": 2.2, "Fe4": 2.82, "Ir": 0.18, "Si": -0.07}, "spin_polarisation_at_fermi_level_percent": -26, "with_spin_orbit": {"sizes_of_spin_moments_μB": {"Fe": {"from": 2.02, "to": 2.81}, "Ir": 0.18}, "net_spin_moment_μB_per_formula_unit": 11.67}, "without_it_on_the_same_k_points": {"sizes_of_spin_moments_μB": {"Fe": {"from": 2.03, "to": 2.82}, "Ir": 0.19}, "net_spin_moment_μB_per_formula_unit": 11.73}, "list_of_orders": [{"order": "parallel spins", "energy_meV_per_magnetic_atom": 0}, {"order": "spins opposed in none of the Fe1–Fe4 pairs at 2.42 Å, half of the Fe3–Fe4 pairs at 2.53 Å and half of the Fe2–Fe3 pairs at 2.81 Å", "energy_meV_per_magnetic_atom": 58}, {"order": "spins opposed in none of the Fe1–Fe4 pairs at 2.42 Å, all of the Fe3–Fe4 pairs at 2.53 Å and all of the Fe2–Fe3 pairs at 2.81 Å", "energy_meV_per_magnetic_atom": 102}, {"order": "spins opposed in all of the Fe1–Fe4 pairs at 2.42 Å, none of the Fe3–Fe4 pairs at 2.53 Å and all of the Fe2–Fe3 pairs at 2.81 Å", "energy_meV_per_magnetic_atom": 311}]}, "structure": {"cell": {"a": 4.045, "c": 5.697}, "sites": [["Fe", "1a", 0, 0, 0], ["Fe", "1b", 0.5, 0.5, 0], ["Fe", "1c", 0.5, 0.5, 0.5], ["Fe", "2g", 0, 0.5, 0.2327], ["Ir", "1d", 0, 0, 0.5], ["Si", "2g", 0, 0.5, 0.7551]], "relaxed_in": "r²SCAN", "starting_structure": "a calculated one from the Open Quantum Materials Database"}, "ground_state": {"method": "r²SCAN", "program": "dft", "energy_above_hull_meV_per_atom": 11}, "notes_on_the_results": {"notes": ["By their coarse meshes of k-points, the list's energies can be several meV off.", "The polarisation is averaged over about 0.1 eV, and is negative since it favours the minority spin.", "This is the lowest state found from 20 collinear starts. The list's distances and energies, per Fe, are from rougher runs with fewer k-points, on the structure relaxed from parallel spins. With the two compared states relaxed and with the full k-points, the best other state lies 53 meV per Fe higher. The list leaves out further states, from +107 up."]}}